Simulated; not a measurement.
{"formula": "Ba2AuIn3Ga4", "space_group": "P-4m2", "property": "Bader charges", "method": {"name": "r²SCAN, with Bader's analysis of the density", "program": "our DFT code", "known_error": "In our tests on over 100 crystals, our DFT code's and VASP's mean charges of an element differed by 0.01 e in the median, and by about 0.3 e at most, in perchlorates, where our DFT code's match a calculation with all the electrons."}, "notes": ["Sites are numbered by element in the order of the structure's list, and are given only where an element's atoms differ by 0.05 e or more.", "A Bader charge is not an oxidation state: in a salt it's usually smaller, and in an alloy it also counts how the atoms share the space.", "Our own script averages the atoms' charges, and gives any maximum of the density on a bond between two like atoms of a non-metal or metalloid to those atoms.", "Electrons between the atoms, as in an electride, count as an atom's unless the density has a maximum there.", "The values leave out spin–orbit coupling."], "values": {"mean_charges_e": {"Ba": 1.25, "Au": -0.95, "In": -0.18, "Ga": -0.25}, "charges_of_unlike_sites_e": {"In1": 0.01, "In2": -0.28, "Ga1": -0.33, "Ga2": -0.31, "Ga3": -0.18}, "mean_basin_volumes_Å3": {"Ba": 27.6, "Au": 28.5, "In": 26.4, "Ga": 22.6}}, "structure": {"cell": {"a": 4.732, "c": 11.31}, "sites": [["Ba", "2g", 0, 0.5, 0.2472], ["Au", "1a", 0, 0, 0], ["In", "1b", 0.5, 0.5, 0], ["In", "2g", 0, 0.5, 0.6319], ["Ga", "1c", 0.5, 0.5, 0.5], ["Ga", "1d", 0, 0, 0.5], ["Ga", "2g", 0, 0.5, 0.8763]], "relaxed_in": "r²SCAN", "starting_structure": "a calculated one from the Alexandria database"}, "ground_state": {"method": "r²SCAN", "program": "our DFT code", "energy_above_hull_meV_per_atom": 62, "magnetic_order": "none"}, "run_times": {"this_property": ["Our DFT code, r²SCAN single point with Bader charges (10 atoms, 384 k-points): 37 s on 4 vCPUs (AMD EPYC)."]}}